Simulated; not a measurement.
{"formula": "CsHIBr", "space_group": "Pm", "property": "relaxed structure and formation energy", "method": {"name": "r²SCAN+rVV10", "program": "dft"}, "notes": ["A learned potential took the relaxation's first steps, and DFT finished it. No distortion of lower symmetry was looked for, except any that an order of spins or orbitals brings, so the crystal may be unstable against one.", "The values with spin–orbit coupling rest on a further run, with no atom moved. All the others leave it out.", "The hull is built from a list of measured and predicted phases of these elements, in the same method. Most of those were relaxed by a learned potential and then loosely by DFT, which in a few left the potential's cell as it was.", "The formation energy leaves out zero-point energy, which matters with so much hydrogen.", "The formation energy is relative to bcc Cs, H₂ molecules, solid I₂ and solid Br₂.", "Our list of phases has no other structure of this formula, so none was compared.", "The gap of a halide in r²SCAN+rVV10 is typically 25 to 35% too narrow, by our tests.", "With spin–orbit coupling a gap in r²SCAN+rVV10 is usually too narrow, so it needn't be nearer the real one than the gap without."], "structure": {"cell": {"a": 5.638, "b": 4.89, "c": 6.038, "beta": 100.1}, "sites": [["Cs", "1a", 0, 0, 0], ["H", "1b", 0.3057, 0.5, 0.7524], ["I", "1b", 0.0186, 0.5, 0.4998], ["Br", "1b", 0.5005, 0.5, 0.984]], "relaxed_in": "r²SCAN+rVV10", "before_relaxation": {"source": "a calculated one from the Alexandria database", "space_group": "Pm", "cell": {"a": 5.958, "b": 5.071, "c": 6.065, "beta": 102.26}, "sites": [["Cs", "1a", 0, 0, 0], ["H", "1b", 0.3136, 0.5, 0.7567], ["I", "1b", 0.0271, 0.5, 0.5025], ["Br", "1b", 0.5086, 0.5, 0.988]]}}, "values": {"formation_energy_eV_per_atom": -1.01, "energy_above_hull_meV_per_atom": 53, "cohesive_energy_eV_per_atom": 2.52, "band_gap_eV": 4.42, "gap_is_direct": false, "least_direct_gap_eV": 4.49, "density_g_per_cm3": 3.45, "volume_Å3_per_atom": 40.97, "magnetic_order": "none", "formation_energy_with_spin_orbit_eV_per_atom": -1.003, "band_gap_with_spin_orbit_eV": 4.24, "least_direct_gap_with_spin_orbit_eV": 4.24, "dimensions_of_bonding": 3, "is_polar": true, "nearest_neighbours_Å": {"H–Br": 1.62, "H–I": 2.02, "Cs–Br": 3.72}, "neighbours": {"Cs": "4 Br (2 at 3.72 and 2 at 3.75 Å) and 4 I (2 at 3.87 and 2 at 3.90 Å) [distorted CsBr₄I₄ cube]", "H": "1 Br at 1.62 Å and 1 I at 2.02 Å", "I": "1 H at 2.02 Å and 4 Cs (2 at 3.87 and 2 at 3.90 Å)", "Br": "1 H at 1.62 Å and 4 Cs (2 at 3.72 and 2 at 3.75 Å)"}, "lowest_mixture_of_other_formulas": [{"formula": "CsHBr2", "space_group": "Pnma", "share_of_atoms": 0.5, "formation_energy_eV_per_atom": -1.199, "structure_is_from": "our own calculations"}, {"formula": "CsI3", "space_group": "Pnma", "share_of_atoms": 0.25, "formation_energy_eV_per_atom": -0.954, "structure_is_from": "the Materials Project"}, {"formula": "H2", "space_group": "I4/mmm", "share_of_atoms": 0.125, "formation_energy_eV_per_atom": -0.004, "structure_is_from": "the Materials Project"}, {"formula": "CsI", "space_group": "Pm-3m", "share_of_atoms": 0.125, "formation_energy_eV_per_atom": -1.802, "structure_is_from": "the Materials Project"}], "energy_above_that_mixture_meV_per_atom": 53}, "notes_on_the_results": {"notes": ["No moments survive from a start with parallel spins.", "The band gap is indirect, from the zone-boundary point k = (0.5, 0.5, −0.5) to Γ. The least direct gap lies at Γ. Here k is in the reciprocal axes of the conventional cell."], "on_the_method": {"known_error": "On compounds with a large volume per atom in our tests, it missed measured formation enthalpies by 0.06 eV per atom and volumes by 1.7% on average. Its competing phases and elements may have used any of our builds. Put on one zero, their energies agreed within 0.13 meV per atom in nine of ten, but about one magnetic run in fifty ended in another state."}}, "run_times": {"relaxation_and_ground_state": ["The learned potential PET-MAD, first guess at the structure, which DFT may not use (4 atoms): 10 s on 4 vCPUs (AMD EPYC).", "r²SCAN+rVV10 single point, 2 runs (4 atoms): 6 s (36 k-points) and 16 s (54 k-points, spin-polarised) on 4 vCPUs (Intel Xeon).", "r²SCAN+rVV10 relaxation (4 atoms, 54 k-points, 9 steps): 37 s on 4 vCPUs (Intel Xeon).", "r²SCAN+rVV10 relaxation (4 atoms, 240 k-points, 7 steps): 12 s on 16 vCPUs (Intel Xeon).", "r²SCAN+rVV10 single point with band energies, 2 runs (4 atoms, 54 k-points): 9 s (bands at 20 k-points) and 25 s (bands at 126 k-points) on 4 vCPUs (Intel Xeon).", "r²SCAN+rVV10+SOC single point with band energies (4 atoms, 36 k-points, bands at 14 k-points): 21 s on 4 vCPUs (Intel Xeon).", "r²SCAN+rVV10+SOC single point with band energies (4 atoms, 36 k-points, with a search for the band edges over many further k-points): 12 s on 16 vCPUs (Intel Xeon).", "Together these used 15 vCPU-minutes."]}}